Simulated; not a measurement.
{"formula": "AgIrF6", "space_group": "R-3", "property": "magnetic ordering temperature, exchange couplings and magnons", "method": {"name": "r²SCAN fit to collinear orders' energies, with a classical Monte Carlo", "program": "The DFT code and UppASD 6.0.2", "known_error": "On insulators in our tests, it came within a quarter of the measured ordering temperature for 8 of 17, and was mostly too high."}, "notes": ["These values belong to the calculated collinear order, which may well not be the real one, and another order would have others.", "The couplings are from the energies of collinear orders, with the relaxed crystal held. 18 runs were made, in cells of up to 32 atoms. The k-meshes have 36 to 98 points. The order's distortion, which is averaged out of the structure, is left out of these runs too. It lowers the calculated order, so the model can understate that order's stability and its ordering temperature.", "The Curie–Weiss temperature is much rougher than an ordering temperature, and can have the wrong sign where couplings compete.", "With the same couplings, quantum spins S would have mean-field and Curie–Weiss temperatures (S + 1)/S times as large as these classical ones.", "The values leave out spin–orbit coupling.", "The remaining notes are on the crystal's structure and ground state.", "The ground state's two gaps alone don't show whether spin–orbit coupling has inverted the bands.", "The magnetic orders were compared without spin–orbit coupling, which is strong on Ir, and can change which is lowest.", "r²SCAN can choose the wrong magnetic order, or give one to a crystal that really has none."], "caution": "Some of these results are doubtful; see the notes after them.", "structure": {"cell": {"a": 5.176, "c": 15.009}, "sites": [["Ag", "3a", 0, 0, 0], ["Ir", "3b", 0, 0, 0.5], ["F", "18f", 0.0232, 0.3099, 0.4263]], "relaxed_in": "r²SCAN", "starting_structure": "a calculated one, made by putting other elements into a structure from the Materials Project or the Crystallography Open Database and relaxing it with the learned potential PET-OMat"}, "values": {"neel_temperature_K": null}, "ground_state": {"method": "r²SCAN", "program": "dft", "energy_above_hull_meV_per_atom": 0, "magnetic_order": "antiferromagnetic"}, "notes_on_the_results": {"notes": ["The fit is too poor for any of the figures below to be given as a value. Such a misfit comes from couplings of more than two spins, from orbitals that are filled differently in different orders, or from longer couplings than could be fitted.", "They are fitted to E = −Σ J e·e over pairs of unit vectors, so a positive J favours parallel spins. There are 6 couplings, out to 9.4 Å, which take in those of longer bonds. Of the couplings, 3 are too small to tell from none, and taken as none. The fit misses the energies by 2.0 meV per spin, where those energies span 18 meV per spin. The spins are Ir 2.0 μB, by the orders' net moments.", "The chief couplings in meV, each with the first atom's number of such neighbours and how their spins lie: Ir–Ir +1.04 (6 at 7.79 Å, opposed), +1.75 (6 at 8.97 Å, 67% opposed), +1.57 (6 at 9.36 Å, 33% opposed).", "All of one atom's couplings add up to: Ir −6.60 meV. In such a sum each counts as positive where it favours this order. In the model, parallel spins lie 16 meV per spin below this order, with the structure held.", "Cooled in UppASD, the model ends in another collinear order, 16 meV per spin below this order. In that state the Ir–Ir pairs at 7.79 Å that are opposed in this order have a mean cosine of +1.00, and the Ir–Ir pairs at 8.97 Å that are opposed in this order have a mean cosine of +1.00.", "In a classical Monte Carlo (UppASD) the cooled state orders at 91 K, against 101 K in mean field. That state isn't the collinear order that was calculated. The order's stiffness depends on distant couplings, which stand in for all longer ones, so the Monte Carlo's figure is rough. The Curie–Weiss temperature is +101 K for these classical spins.", "The remaining notes are on the crystal's structure and ground state.", "In its magnetic order, a distortion strains the crystal by up to 1.6% and shifts atoms by up to 0.04 Å, which is averaged out in the structure that is given.", "Without a U, the gap in r²SCAN of a compound with moments on an open d shell can be several times too narrow."]}, "run_times": {"this_property": ["r²SCAN single point, 16 runs (spin-polarised): from 13 s (16 atoms, 72 k-points) to 63 s (32 atoms, 36 k-points) on 16 vCPUs (AMD EPYC), summing to 8.5 min.", "r²SCAN single point, 2 runs (16 atoms, 98 k-points, spin-polarised): 15 to 19 s each on 4 vCPUs (AMD EPYC).", "UppASD, classical Heisenberg Monte Carlo temperature scan with the model's ground state (2 spins and 18 couplings per cell, supercells of some thousands of spins): 54 s on 16 vCPUs (AMD EPYC).", "Together these used 2.6 vCPU-hours."]}}